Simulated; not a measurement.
{"formula": "Cs2RbIrCl6", "space_group": "Fm-3m", "property": "effective masses", "method": {"name": "r²SCAN+rVV10 without spin–orbit coupling or phonons, as the bare bands' conductivity masses, averaged over each edge's carriers at 300 K", "program": "The DFT code and BoltzTraP2 26.3.1"}, "notes": ["The distance to the next band is the least at one k-point, among the states within 0.1 eV of the edge.", "Spin–orbit coupling on its heavy atoms can change the masses markedly.", "Spin–orbit coupling splits a degenerate valence top, and in our tests on nine cubic crystals made the holes' density-of-states mass 1.8 times lighter.", "The remaining notes are on the crystal's structure and ground state.", "In our tests on compounds of Rh, Ir, Pd, Pt or Au with oxygen or a halogen, the gap in r²SCAN+rVV10 was typically 30 to 50% narrower than HSE06's, which may itself be too wide.", "With spin–orbit coupling a gap in r²SCAN+rVV10 is usually too narrow, so it needn't be nearer the real one than the gap without."], "caution": "Some of these results are doubtful; see the notes after them.", "structure": {"cell": {"a": 10.725}, "sites": [["Cs", "8c", 0.25, 0.25, 0.25], ["Rb", "4a", 0, 0, 0], ["Ir", "4b", 0.5, 0.5, 0.5], ["Cl", "24e", 0.2812, 0, 0]], "relaxed_in": "r²SCAN+rVV10", "starting_structure": "a calculated one from the Alexandria database"}, "values": {"electron_mass_mₑ": 0.98, "electron_density_of_states_mass_mₑ": 2.2, "effective_density_of_conduction_states_at_300_K_per_cm3": 8.1e+19, "conduction_bottom_at": "X", "distance_to_the_next_conduction_band_eV": 0.21, "hole_mass_mₑ": 5.1, "hole_density_of_states_mass_mₑ": 16, "effective_density_of_valence_states_at_300_K_per_cm3": 1.6e+21, "valence_top_at": "X", "distance_to_the_next_valence_band_eV": 0.0}, "ground_state": {"method": "r²SCAN+rVV10", "program": "dft", "energy_above_hull_meV_per_atom": 8, "magnetic_order": "none"}, "notes_on_the_results": {"notes": ["Two bands meet at the valence top, to within 5 meV."], "on_the_method": {"known_error": "We have no test on bands as narrow as its holes', whose masses depend strongly on the functional, and whose real carriers often hop as small polarons."}}, "run_times": {"this_property": ["r²SCAN+rVV10 single point with band energies, 3 runs (10 atoms, 3×3×3 k-mesh): from 6 s (bands at 3 k-points) to 7 s (bands at 16 k-points) on 4 vCPUs, summing to 19 s.", "r²SCAN+rVV10 single point with band energies, 4 runs (10 atoms, 3×3×3 k-mesh): from 7 s (bands at 80 k-points) to 42 s (bands at 320 k-points) on 16 vCPUs (Intel Xeon), summing to 73 s.", "BoltzTraP2, band interpolation and Boltzmann transport (10 atoms, 5 bands, 180 irreducible k-points): 7 s on 4 vCPUs (Intel Xeon).", "Together these used 21 vCPU-minutes."]}}